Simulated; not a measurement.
{"formula": "YAuAl3", "space_group": "Pnma", "property": "electric field gradients and quadrupole couplings", "method": {"name": "r²SCAN", "program": "dft", "known_error": "These runs use's own PAW data, which differ from the ground state's."}, "notes": ["The gradients are for atoms at rest. Vzz is the tensor's principal value of largest size. A coupling is the size of eQVzz/h, for the isotope's tabulated quadrupole moment Q (Stone, IAEA, INDC(NDS)-0833, 2021). A site's number counts its element's sites in the structure's order.", "Spin–orbit coupling is left out, which can move the gradients at and beside Au. In our tests it moved some heavy elements' by next to nothing, and Bi's in Bi₂Se₃ by over half."], "caution": "Some of these results are doubtful; see the notes after them.", "structure": {"cell": {"a": 8.399, "b": 4.2, "c": 10.956}, "sites": [["Y", "4c", 0.1811, 0.25, 0.006], ["Au", "4c", 0.104, 0.25, 0.3622], ["Al", "4c", 0.0731, 0.25, 0.5968], ["Al", "4c", 0.3685, 0.25, 0.7093], ["Al", "4c", 0.393, 0.25, 0.3005]], "relaxed_in": "r²SCAN", "starting_structure": "a calculated one from the Alexandria database"}, "values": {"sites": {"Y": {"Vzz_1e21_V_per_m2": 4.0, "asymmetry": 0.37}, "Au": {"Vzz_1e21_V_per_m2": 8.26, "asymmetry": 0.03, "Vzz_axis": "at 82° to its shortest bond (to Al)", "isotope": "197Au", "quadrupole_coupling_size_MHz": 109, "highest_NQR_line_MHz": 54.6}, "Al1": {"Vzz_1e21_V_per_m2": -1.49, "asymmetry": 0.91, "isotope": "27Al", "quadrupole_coupling_size_MHz": 5.28, "highest_NQR_line_MHz": 1.42}, "Al2": {"Vzz_1e21_V_per_m2": -1.43, "asymmetry": 0.64, "isotope": "27Al", "quadrupole_coupling_size_MHz": 5.08, "highest_NQR_line_MHz": 1.43}, "Al3": {"Vzz_1e21_V_per_m2": -2.45, "asymmetry": 0.75, "isotope": "27Al", "quadrupole_coupling_size_MHz": 8.68, "highest_NQR_line_MHz": 2.39}}}, "ground_state": {"method": "r²SCAN", "program": "dft", "energy_above_hull_meV_per_atom": 98, "magnetic_order": "none"}, "notes_on_the_results": {"notes": ["Among the atoms of Au, Vzz lies along 2 different directions.", "By Löwdin's projections in the DFT code, Au's d orbitals hold 9.50 electrons, and dxy + dx²−y² − (dxz + dyz)/2 − dz² is 0.00, with z along the axis of Vzz. These counts move charge from anions to cations, so they compare only between sites with like neighbours, and to about 0.03 electron. A positive imbalance makes Vzz more positive, but uneven p orbitals, which aren't counted, often outweigh it.", "The gradient at Au is less sure than the known error says. Those of linear gold(I) were 11 to 38% too small, and those of square-planar gold(III) up to 1.9 mm/s off, most of all where the measured one is near zero.", "At Y, Al1, Al2 and Al3, a coarser mesh of k-points may change the gradient by up to a quarter, or by 0.04 × 10²¹ V/m² where it is small.", "Where the asymmetry is near 1, Vzz's sign and axis say little.", "The remaining notes are on the crystal's structure and ground state.", "The crystal lies 98 meV per atom above another structure of this formula, one built by analogy with a form of CeAuAl₃, in space group I4mm."]}, "run_times": {"this_property": ["r²SCAN single point with electric field gradients (20 atoms, 520 k-points): 2.6 min on 4 vCPUs (Intel Xeon).", "r²SCAN single point with electric field gradients on a coarser k-mesh as a check (20 atoms, 240 k-points): 2.4 min on 4 vCPUs (Intel Xeon).", "r²SCAN single point (20 atoms, 240 k-points): 19 s on 16 vCPUs (Intel Xeon).", "Together these used 25 vCPU-minutes."]}}